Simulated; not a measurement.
{"formula": "K2Cu2OsO6", "space_group": "R-3m", "property": "orbital make-up of the electronic states", "method": {"name": "r²SCAN+U (U = 3 eV on Cu), with Löwdin's projections of the states", "program": "our DFT code", "known_error": "In our tests on eleven compounds of Cr to Ni, VASP's U, which acts on other orbitals than our DFT code's, gave the d states 1 to 9 points more of the valence edge, in one made the lowest empty state another band's, and moved the d states' centre up by up to 0.4 eV and the anion's p down by up to 0.6 in the five where those were compared, while another choice of orbitals often changes a share by 10 to 60% of itself."}, "notes": ["Our DFT code projects the states on free atoms' orbitals, made orthogonal by Löwdin's method, and our own script averages over energy, so counts and shares are approximate.", "A shell's centre is the mean energy of the middle 80% of its filled states, over all its element's atoms, and its marks are the means around their 10% and 90% points. Its count includes its share of the bonds, so a formally empty shell has one too.", "What a shell has below the lowest energy that is counted, as in the 2s bands of N, O and F, is left out, so its count can be short.", "Energies are from the valence-band top, and states are counted down to −12 eV, or −17 for K 3p. A shell may have gaps between its marks, so its centre is a mean and needn't be a level. Weight in a distant band can pull a mark far out, and the centre too.", "The U lowers the filled states of the shell that it acts on and raises the empty ones, so these figures depend on its size.", "The shares of the highest filled and the lowest empty state are means over any states that are degenerate with them. Those within 0.3 eV can differ, since a flatter band nearby can outweigh that state.", "The rest of the states lies in shells that aren't named, such as most elements' outer s, or in no orbital, as between the atoms. Most metals' empty p shells aren't projected on, so their neighbours' counts and shares take in part of that weight.", "These states are calculated without spin–orbit coupling, which would split Os 5d, and could mix or swap the make-up of the band edges.", "The remaining notes are on the crystal's structure and ground state.", "The ground state's two gaps alone don't show whether spin–orbit coupling has inverted the bands.", "r²SCAN+U puts Cu's and Ag's filled d levels too high, so such a compound's gap is typically 0.8 to 1.5 eV too narrow, and can close.", "With spin–orbit coupling a gap in r²SCAN+U is usually too narrow, unless the bands are inverted, so it needn't be nearer the real one than the gap without."], "values": {"filled_shells": {"K 3p": {"electrons_per_atom": 6.0, "centre_eV": -12.71, "lower_mark_eV": -12.8, "upper_mark_eV": -12.6}, "Cu 3d": {"electrons_per_atom": 9.6, "centre_eV": -2.3, "lower_mark_eV": -4.4, "upper_mark_eV": -0.5}, "Os 5d": {"electrons_per_atom": 4.8, "centre_eV": -6.06, "lower_mark_eV": -7.4, "upper_mark_eV": -1.9}, "O 2p": {"electrons_per_atom": 4.9, "centre_eV": -3.43, "lower_mark_eV": -6.7, "upper_mark_eV": -0.7}}, "shares_within_0.3_eV_of_the_valence_band_top_percent": {"O 2p": 52, "Cu 3d": 43, "Os 5d": 2, "the rest": 3}, "shares_within_0.3_eV_of_the_conduction_band_bottom_percent": {"Os 5d": 43, "O 2p": 42, "Cu 3d": 5, "the rest": 11}, "shares_of_the_highest_filled_state_percent": {"Cu 3d": 48, "O 2p": 48, "the rest": 3}, "shares_of_the_lowest_empty_state_percent": {"Os 5d": 47, "O 2p": 40, "the rest": 12}}, "structure": {"cell": {"a": 5.832, "c": 15.667}, "sites": [["K", "6c", 0, 0, 0.2204], ["Cu", "6c", 0, 0, 0.4133], ["Os", "3a", 0, 0, 0], ["O", "18h", 0.1486, 0.8514, 0.0705]], "relaxed_in": "r²SCAN+U (U = 3 eV on Cu)", "starting_structure": "a calculated one from the Alexandria database"}, "ground_state": {"method": "r²SCAN+U", "program": "our DFT code", "energy_above_hull_meV_per_atom": 93, "magnetic_order": "none"}, "notes_on_the_results": {"notes": ["The highest energy at which K 3p holds most of the states is −12.60 eV, and the next band begins 4.85 eV above that."]}, "run_times": {"this_property": ["Our DFT code, r²SCAN+U single point with density of states (11 atoms, 6×6×6 k-mesh, 12×12×12 k-mesh for the density of states): 23 s on 16 vCPUs (Intel Xeon)."]}}